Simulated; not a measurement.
{"formula": "La2Al3Si4", "space_group": "Cmce", "property": "Bader charges", "method": {"name": "r²SCAN, with Bader's analysis of the density", "program": "our DFT code", "known_error": "In our tests on over 100 crystals, our DFT code's and VASP's mean charges of an element differed by 0.01 e in the median, and by about 0.3 e at most, in perchlorates, where our DFT code's match a calculation with all the electrons."}, "notes": ["Sites are numbered by element in the order of the structure's list, and are given only where an element's atoms differ by 0.05 e or more.", "A Bader charge is not an oxidation state: in a salt it's usually smaller, and in an alloy it also counts how the atoms share the space.", "Our own script averages the atoms' charges, and gives any maximum of the density on a bond between two like atoms of a non-metal or metalloid to those atoms.", "Electrons between the atoms, as in an electride, count as an atom's unless the density has a maximum there."], "structure": {"cell": {"a": 6.027, "b": 15.046, "c": 7.869}, "sites": [["La", "8f", 0, 0.1127, 0.4152], ["Al", "4a", 0, 0, 0], ["Al", "8e", 0.25, 0.2831, 0.25], ["Si", "8e", 0.25, 0.4486, 0.25], ["Si", "8f", 0, 0.1882, 0.0496]], "relaxed_in": "r²SCAN", "starting_structure": "a calculated one from the Open Quantum Materials Database"}, "values": {"mean_charges_e": {"La": 1.39, "Al": 1.49, "Si": -1.81}, "charges_of_unlike_sites_e": {"Al1": 1.58, "Al2": 1.45, "Si1": -1.71, "Si2": -1.91}, "mean_basin_volumes_Å3": {"La": 21.2, "Al": 9.4, "Si": 26.9}}, "ground_state": {"method": "r²SCAN", "program": "our DFT code", "energy_above_hull_meV_per_atom": 78, "magnetic_order": "none"}, "run_times": {"this_property": ["Our DFT code, r²SCAN single point with Bader charges (18 atoms, 300 k-points): 24 s on 16 vCPUs (AMD EPYC)."]}}